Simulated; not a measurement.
{"formula": "CuScCl4", "space_group": "C2/c", "property": "relaxed structure and formation energy", "method": {"name": "r²SCAN+rVV10", "program": "dft", "known_error": "On layered crystals in our tests, it missed measured formation enthalpies by 0.08 eV per atom and volumes by 1.9% on average. Its competing phases and elements may have used any of our builds. Put on one zero, their energies agreed within 0.13 meV per atom in nine of ten, but about one magnetic run in fifty ended in another state."}, "notes": ["The hull is built from a list of measured and predicted phases of these elements, in the same method. Most of those were relaxed by a learned potential and then loosely by DFT, which in a few left the potential's cell as it was.", "In our tests the cohesive energies of 22 transition metals missed by 0.4 eV per atom on average, and a compound carries its elements' errors in proportion.", "A label such as Cl1 counts that element's sites, in the structure's order.", "Our list of phases has no other structure of this formula, so none was compared.", "r²SCAN binds monovalent Cu in halides too weakly against divalent Cu and the metal, by 0.3 to 0.5 eV for each Cu atom in our tests against measurement. So it makes the real CuCl, CuBr and CuI unstable, and halides with less Cu too stable.", "r²SCAN+rVV10 puts Cu's and Ag's filled d levels too high, so such a compound's gap is typically 1 to 2 eV too narrow, and can close."], "structure": {"cell": {"a": 7.591, "b": 14.937, "c": 6.212, "beta": 127.94}, "sites": [["Cu", "4e", 0, 0.1584, 0.25], ["Sc", "4e", 0, 0.5691, 0.25], ["Cl", "8f", 0.2232, 0.3136, 0.7491], ["Cl", "8f", 0.2398, 0.4477, 0.2565]], "relaxed_in": "r²SCAN+rVV10", "before_relaxation": {"source": "a calculated one from the Alexandria database", "space_group": "C2/c", "cell": {"a": 7.526, "b": 16.542, "c": 6.388, "beta": 123.71}, "sites": [["Cu", "4e", 0, 0.1553, 0.25], ["Sc", "4e", 0, 0.5608, 0.25], ["Cl", "8f", 0.224, 0.3272, 0.7575], ["Cl", "8f", 0.226, 0.4535, 0.2205]]}}, "values": {"formation_energy_eV_per_atom": -1.827, "energy_above_hull_meV_per_atom": 58, "cohesive_energy_eV_per_atom": 4.09, "band_gap_eV": 1.83, "gap_is_direct": false, "least_direct_gap_eV": 1.92, "density_g_per_cm3": 2.99, "volume_Å3_per_atom": 23.14, "magnetic_order": "none", "dimensions_of_bonding": 2, "is_polar": false, "nearest_neighbours_Å": {"Cu–Cl": 2.14, "Sc–Cl": 2.44}, "neighbours": {"Cu": "4 Cl (2 at 2.14 and 2 at 2.89 Å, the nearest two 157° apart) [CuCl₄, with angles of 94, 98, 114 and 157°; 2 more Cl at 3.38 Å]", "Sc": "6 Cl (2 at 2.44, 2 at 2.50 and 2 at 2.55 Å) [ScCl₆ octahedron, angles 85 to 96°]", "Cl1": "1 Cu at 2.14 Å and 1 Sc at 2.44 Å (Cu–Cl–Sc 123°)", "Cl2": "2 Sc at 2.50 and 2.55 Å (95° apart) and 1 Cu at 2.89 Å"}, "shortest_distances_of_other_pairs_Å": {"Sc–Sc": 3.73}, "lowest_mixture_of_other_formulas": [{"formula": "ScCl3", "space_group": "R-3", "share_of_atoms": 0.667, "formation_energy_eV_per_atom": -2.51, "structure_is_from": "the Materials Project"}, {"formula": "Cu3Cl4", "space_group": "I-42m", "share_of_atoms": 0.292, "formation_energy_eV_per_atom": -0.725, "structure_is_from": "OQMD"}, {"formula": "Cu", "share_of_atoms": 0.042}], "energy_above_that_mixture_meV_per_atom": 58}, "notes_on_the_results": {"notes": ["DFT reaches this structure both by itself and after a learned potential has taken the relaxation's first steps. No distortion of lower symmetry was looked for, except any that an order of spins or orbitals brings, so the crystal may be unstable against one.", "Through its 4 Cl, Cu shares corners with 6 Sc. Through its 6 Cl, Sc shares edges with 2 Sc, and corners with 6 Cu.", "The strongest bonds, judged by their lengths, form layers, and the shortest contact between those is Cu–Cl at 3.38 Å.", "The formation energy is relative to fcc Cu, hcp Sc (ferromagnetic in r²SCAN+rVV10, unlike the real metal; the moments lower that metal by about 40 meV per Sc atom) and Cl₂ molecules.", "No moments survive from a start with parallel spins.", "The band gap is indirect, from a point near k = (0.41, 1, −0.19) to Γ. The least direct gap lies at Γ. Here k is in the reciprocal axes of the conventional cell."]}, "run_times": {"relaxation_and_ground_state": ["The learned potential PET-MAD, first guess at the structure, which DFT may not use (12 atoms): 8 s on 4 vCPUs (AMD EPYC).", "r²SCAN+rVV10 single point, 2 runs (12 atoms, 36 k-points, spin-polarised): 20 to 29 s each on 4 vCPUs (Intel Xeon).", "r²SCAN+rVV10 relaxation, 2 runs (12 atoms): 10 s (36 k-points, 10 steps) and 15 s (144 k-points, 2 steps) on 16 vCPUs (Intel Xeon).", "r²SCAN+rVV10 relaxation, 2 runs (12 atoms): 13 s (24 k-points, 3 steps) and 18 s (20 k-points, 6 steps) on 4 vCPUs (Intel Xeon).", "r²SCAN+rVV10 single point with band energies (12 atoms, 36 k-points, bands at 99 k-points): 17 s on 16 vCPUs (Intel Xeon).", "r²SCAN+rVV10 single point with band energies, 2 runs (12 atoms, 36 k-points): 17 s (bands at 15 k-points) and 29 s (bands at 16 k-points) on 4 vCPUs (Intel Xeon).", "Together these used 20 vCPU-minutes."]}}